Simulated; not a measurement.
{"formula": "Sr2MnSn2O8", "space_group": "C2/m", "property": "orbital make-up of the electronic states", "method": {"name": "r²SCAN+U (U = 1.7 eV on Mn), with Löwdin's projections of the states", "program": "our DFT code", "known_error": "In our tests on eleven compounds of Cr to Ni, VASP's U, which acts on other orbitals than our DFT code's, gave the d states 1 to 9 points more of the valence edge, in one made the lowest empty state another band's, and moved the d states' centre up by up to 0.4 eV and the anion's p down by up to 0.6 in the five where those were compared, while another choice of orbitals often changes a share by 10 to 60% of itself."}, "notes": ["Our DFT code projects the states on free atoms' orbitals, made orthogonal by Löwdin's method, and our own script averages over energy, so counts and shares are approximate.", "A shell's centre is the mean energy of the middle 80% of its filled states, over all its element's atoms, and its marks are the means around their 10% and 90% points. Its count includes its share of the bonds, so a formally empty shell has one too.", "What a shell has below the lowest energy that is counted, as in the 2s bands of N, O and F, is left out, so its count can be short.", "Energies are from the valence-band top, and states are counted down to −12 eV, or −17 for Sn 5s. A shell may have gaps between its marks, so its centre is a mean and needn't be a level. Weight in a distant band can pull a mark far out, and the centre too.", "The U lowers the filled states of the shell that it acts on and raises the empty ones, so these figures depend on its size.", "The shares of the highest filled and the lowest empty state are means over any states that are degenerate with them. Those within 0.3 eV can differ, since a flatter band nearby can outweigh that state.", "The rest of the states lies in shells that aren't named, such as most elements' outer s, or in no orbital, as between the atoms. Most metals' empty p shells aren't projected on, so their neighbours' counts and shares take in part of that weight.", "The empty d shell of Sr is projected on for the shares, and not for the counts.", "The d shell of Sr is wide enough to take in part of the neighbours' states, so its weight in the filled states can be too high.", "These states are calculated without spin–orbit coupling, which would split Sn 5p.", "The remaining notes are on the crystal's structure and ground state.", "In our tests on oxides, the gap in r²SCAN with a U missed measured ones by 0.5 eV on average, and was about as often too wide as too narrow.", "r²SCAN+U can choose the wrong magnetic order, or give one to a crystal that really has none."], "structure": {"cell": {"a": 11.774, "b": 6.432, "c": 5.103, "beta": 109.74}, "sites": [["Sr", "4i", 0.2796, 0, 0.8483], ["Mn", "2a", 0, 0, 0], ["Sn", "4h", 0, 0.2589, 0.5], ["O", "4i", 0.094, 0, 0.3918], ["O", "4i", 0.3873, 0, 0.5127], ["O", "8j", 0.0976, 0.2068, 0.9085]], "relaxed_in": "r²SCAN+U (U = 1.7 eV on Mn)", "starting_structure": "a calculated one from the Open Quantum Materials Database"}, "values": {"filled_shells": {"Mn 3d": {"electrons_per_atom": 4.7, "centre_eV": -3.41, "lower_mark_eV": -5.1, "upper_mark_eV": -1.1}, "Sn 5s": {"electrons_per_atom": 0.7, "centre_eV": -5.84, "lower_mark_eV": -7.5, "upper_mark_eV": -4.2}, "Sn 5p": {"electrons_per_atom": 0.9, "centre_eV": -3.31, "lower_mark_eV": -4.5, "upper_mark_eV": -1.7}, "O 2p": {"electrons_per_atom": 5.1, "centre_eV": -1.87, "lower_mark_eV": -4.4, "upper_mark_eV": -0.4}}, "shares_within_0.3_eV_of_the_valence_band_top_percent": {"O 2p": 94, "Mn 3d": 2, "Sr 4d": 2, "the rest": 2}, "shares_within_0.3_eV_of_the_conduction_band_bottom_percent": {"Mn 3d": 49, "O 2p": 40, "Sr 4d": 3, "Sn 5p": 1, "the rest": 7}, "shares_of_the_highest_filled_state_percent": {"O 2p": 98, "the rest": 2}, "shares_of_the_lowest_empty_state_percent": {"Mn 3d": 51, "O 2p": 37, "Sr 4d": 3, "Sn 5p": 2, "the rest": 8}}, "ground_state": {"method": "r²SCAN+U", "program": "our DFT code", "energy_above_hull_meV_per_atom": 26, "magnetic_order": "antiferromagnetic"}, "run_times": {"this_property": ["Our DFT code, r²SCAN+U single point with density of states, 2 runs (26 atoms, 4×4×4 k-mesh, 567-point k-mesh for the density of states, spin-polarised): 1.9 to 2.0 min each on 16 vCPUs (AMD EPYC).", "Of these, the runs added for the analysis of the shells (methods run: r²SCAN+U) used 30 vCPU-minutes.", "Of these, the runs added for the analysis of the band edges (methods run: r²SCAN+U) used 33 vCPU-minutes.", "A calculation may also rest on runs that weren't added for it."]}}